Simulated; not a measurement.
{"defect": "a vacancy of O", "passivant": "NH", "place": "0.3 Å into the orthorhombic Hf₀.₅Zr₀.₅O₂ from interface 1, orthorhombic Hf₀.₅Zr₀.₅O₂(100) under amorphous SiO₂", "stack": "orthorhombic Hf₀.₅Zr₀.₅O₂(100) on amorphous SiO₂", "series": ["the passivants of one O vacancy (at O233, a vacancy of O) in a stack of orthorhombic Hf₀.₅Zr₀.₅O₂(100) on amorphous SiO₂, by the passivant", "NH, at the vacancy that O233 leaves in a stack of orthorhombic HfO₂(100) on amorphous SiO₂, and in stacks of the same bonding, by the share of Zr among Hf and Zr"], "model": "The clean cell has 261 atoms and is 11.3 × 11.3 Å in the plane. It repeats 13 Å of orthorhombic Hf₀.₅Zr₀.₅O₂ and 13 Å of amorphous SiO₂, with no vacuum. The periodic stack has 13 Å of orthorhombic Hf₀.₅Zr₀.₅O₂(100), at its own lattice, and 13 Å of amorphous SiO₂, with two abrupt interfaces and no hydrogen. The crystal's longest axis is normal to the interfaces, so it is polarised along them, and not across them. The glass was melted and quenched between the crystal's faces, with springs to keep the crystal whole, on the learned potential NEP89, and then annealed on the learned potential PET-MAD, while a restraint kept the layers from polarising along the normal. This one was chosen from 8 that r²SCAN relaxed, by their energies, gaps, built-in fields and odd coordinations. It was made with Hf, of which Zr then replaced half, in an ordered pattern. r²SCAN aged it by keeping whichever of 252 local disturbances lowered it, and relaxed its atoms and its period. It is one model of many possible local structures.", "method": "Plane-wave PAW DFT in our DFT code, with waves that fade out about a cutoff of 510 eV and end at 561, the one k-point (¼, ¼, ¼) and 0.01 eV of Gaussian smearing. The meta-GGA r²SCAN and the screened hybrid HSE06 each relaxed all the atoms, at a fixed lattice. The learned potential PET-MAD, which knows no charge, relaxed 42 starts of the bare defect and 88 with the passivant, and proposed their forms. Rough neutral single points, and then the relaxed states' orbitals, suggested which charges could be stable with the Fermi level between about -0.6 and 6.9 eV on HSE06's scale below. No charge past ±4 was tried, nor past ±2 in a cell that differs from the clean one only by an O atom or an added H. This case is an exception, as its search went on to +6. r²SCAN relaxed the likeliest forms, and any that were built by rule, with the charge +2, +1, 0, −1 or −2 when bare and +6, +5, +4, +3, +2, +1, 0, −1 or −2 with the passivant. In each charge that the bare defect or the passivated one held, it also relaxed any new form among the lowest two that another learned potential found from those forms and 32 or more distortions. For the bare and the passivated defect that search had two rounds, whose starts and forms are counted together, repeats included. The second had more and other distortions, and handed up to twice as many forms to r²SCAN. In the end each charge's Gaussian was moved across the layers from the defect's centre, by its fitted dipole over that charge and by 4 Å at most. The dipole was fitted again there, and that correction is the one used unless it gave a lower energy. The forms were then ranked again. HSE06 relaxed the lowest of them, and further starts. Each charge's lowest state was then solved again with a free spin and a search for lower electronic states. A charge counts only if it stays at the defect, and its periodic images are removed by this study's own solution of Komsa and Pasquarello's model for layered dielectrics. The single points are only of the charges that HSE06 holds. So small a cell can't show a shallow level. A layer's band edges are calculated apart, in the same functional on a k-mesh, and lined up by the potential at its inner atoms. They are the bulk material's, and lack a thin layer's confinement, though a monolayer's are those of the lone sheet. A crystal's have r²SCAN's shift from spin–orbit coupling, which nothing else has, and a glass's lie in the tails of its bands. No energy has vibrations or temperature.", "known_errors": "Against 10 measured activation energies of H₂'s reaction with dangling bonds and of the H's loss, with zero-point terms, HSE06 was 0.35 eV off on average (16% of their size). That missed our marks, but beat predicting no change between like cases. The others' mean misses were: HISS 0.36 eV (17%), r²SCAN 0.39 eV (18%). At the Si and Ge of a channel, its barriers counted from H₂ in the gas were on average 0.33 eV too low (21%), and its energies to free an H atom 0.48 eV too high (18%). Some of the measured barriers count from H₂ dissolved in the oxide, which could move that first error by 0.1 eV (6%) either way. Those are all in Si, SiGe, SiC or SiO₂, and no other material's, passivant's or step's energy was checked. r²SCAN's anharmonic X–H stretches were on average 2.6% from 12 measured ones, some of them on free surfaces. That failed our check, as it did no better between like cases than predicting no change. Against 10 measured levels of dangling bonds at Si and SiC under SiO₂, HSE06 was 0.58 eV off on average (28% of the gap). That failed our check, as it did no better between like cases than predicting no change. On Si its +1/0 levels were on average 0.31 eV too low (28%), and its 0/−1 levels 0.13 eV too high (12%). On SiC those of a C adatom over a second-layer C, which may not be the measured centre, were 2.01 eV too high (62%). Against 46 measured levels of main-group defects in bulk crystals, placed in the middle of such stacks' channels, HSE06 gave a value for 43, and was 0.13 eV off on average (7% of the gap). That missed our marks, but beat predicting no change between like cases. Against 24 measured levels of transition metals placed likewise, HSE06 was 0.18 eV off on average (13% of the gap). That passed our check. Against 9 measured levels in insulators, which are less surely assigned, HSE06 gave a value for 7, and was 0.54 eV off on average (8% of the insulator's calculated gap), mostly too low. That missed our marks, but beat predicting no change between like cases. Against 36 measured valence offsets at insulators, HSE06 was 0.73 eV off on average (36% of their size), mostly too low. That missed our marks, but beat predicting no change between like cases. HSE06's isotropic hyperfine couplings were a median of 22% from 9 measured ones. That missed our marks, but beat predicting no change between like cases. A 4×4 k-mesh moved r²SCAN's formation energies of seven defects by up to 0.03 eV (about 1%) in a stack on Si that is 12 Å wide, and a Si vacancy's by 0.18 eV (about 5%) in one of 11 Å. The search for forms had one round unless the method says two, and it can miss a lower one, above all in a glass. After one round, a harder search put some charge over 0.1 eV lower in r²SCAN in 18 of 70 random defects, by 0.55 eV on average (19% of those formation energies) and up to 1.3. After two, a third round did so in 8 of 50 others, by 0.47 eV on average (23% of those formation energies) and up to 1.0. A state with fewer than two unpaired electrons had our DFT code's light search for lower electronic states, and its standard one lowered none of 180 such states. In 139 defects, VASP's r²SCAN levels on the same structures differed by 0.02 eV on average (0.8% of the first layer's HSE06 gap). In 73 cases drawn at random, a wider search from another seed found a passivated form over 0.1 eV lower in r²SCAN for 21, by up to 3.44 eV (74% of its binding energy). In 69 cases, VASP's r²SCAN binding energy on the same structures differed by 0.03 eV on average (0.5%).", "notes": ["In HSE06's charge +6 the group has come apart, as H263 has left it.", "In HSE06's charge +6 the passivant has left the vacancy's neighbours, and bonds only to O225. The vacancy has itself moved or spread, so that charge's energies and levels include a rearrangement, which the bare defect's may lack. ", "In HSE06's charge +5 the group has come apart, as H263 has left it.", "In HSE06's charge +5 the passivant has left the vacancy's neighbours, and bonds only to O225. The vacancy has itself moved or spread, so that charge's energies and levels include a rearrangement, which the bare defect's may lack. ", "In HSE06's charge +4 the group has come apart, as H263 has left it.", "In HSE06's charge +4 the passivated vacancy has moved or spread, by the test that the bare one has. Such a charge's energies and levels include that rearrangement.", "With the passivant: In HSE06 these atoms have left their sites in the clean stack, by up to 3.1 Å: in charge +6 and +5, O225 and O243; in charge +4, +3 and +2, O225. The energies and levels of such a charge include that rearrangement.", "With the passivant: The defect may have further levels in its own layer's wider gap, since a charge whose orbital lies in the bands of orthorhombic Hf₀.₅Zr₀.₅O₂ can't be kept on it here.", "With the passivant: In charge +6 it lies 1.7 Å into the amorphous SiO₂ from interface 1, orthorhombic Hf₀.₅Zr₀.₅O₂(100) under amorphous SiO₂.", "With the passivant: In charge +5 it lies 1.2 Å into the amorphous SiO₂ from interface 1, orthorhombic Hf₀.₅Zr₀.₅O₂(100) under amorphous SiO₂.", "With the passivant: In charge +4 it lies 1.0 Å into the amorphous SiO₂ from interface 1, orthorhombic Hf₀.₅Zr₀.₅O₂(100) under amorphous SiO₂.", "With the passivant: In charge +3 it lies 0.8 Å into the amorphous SiO₂ from interface 1, orthorhombic Hf₀.₅Zr₀.₅O₂(100) under amorphous SiO₂."], "conventions": "Edges, levels and orbitals count from each functional's own valence edge of orthorhombic Hf₀.₅Zr₀.₅O₂, where that layer comes nearest to the bare defect. A built-in field makes that edge vary with depth, which moves any energy that changes the charge. A binding energy is what it takes to remove the passivant, and a reaction energy is negative where passivation gives energy off. An energy at an edge or at mid-gap has the Fermi level there in orthorhombic Hf₀.₅Zr₀.₅O₂, and each defect in its lowest held charge. Atoms keep their numbers in the clean stack, added ones follow those, and z runs across the layers. Each near atom is at its periodic image nearest the defect, so a bond may cross the cell's edge. An IAO charge is an atom's charge in our DFT code's intrinsic atomic orbitals.", "band_edges_eV": {"HSE06": {"orthorhombic Hf₀.₅Zr₀.₅O₂": {"valence": 0.0, "conduction": 5.57}, "amorphous SiO₂": {"valence": -0.57, "conduction": 6.9}}, "HISS": {"orthorhombic Hf₀.₅Zr₀.₅O₂": {"valence": 0.0, "conduction": 6.44}, "amorphous SiO₂": {"valence": -0.62, "conduction": 7.93}}, "TASK": {"orthorhombic Hf₀.₅Zr₀.₅O₂": {"valence": 0.0, "conduction": 5.2}, "amorphous SiO₂": {"valence": -0.56, "conduction": 7.93}}, "r²SCAN": {"orthorhombic Hf₀.₅Zr₀.₅O₂": {"valence": 0.0, "conduction": 4.45}, "amorphous SiO₂": {"valence": -0.48, "conduction": 5.88}}, "G₀W₀ from HSE06, in the bulk crystal, on HSE06's scale, with no like correction to the defect's levels": {"known_error": "G₀W₀'s edges aren't shown to be better than the hybrids'. It has no vertex terms or vibrations, its gap of Si is 1.41 eV, or 26% over the 1.12 measured at room temperature, and a start from r²SCAN made seven crystals' gaps 6 to 15% narrower.", "orthorhombic Hf₀.₅Zr₀.₅O₂": {"valence": -0.77, "conduction": 5.62}}}, "binding_energy_eV": {"against a free NH radical": {"with both in charge +2": {"HSE06": 2.05, "HISS": 2.1, "r²SCAN": 2.17}, "with both in charge +1": {"HSE06": 4.28, "HISS": 4.31, "r²SCAN": 4.51}, "with both in charge 0": {"HSE06": 6.24, "HISS": 6.5, "r²SCAN": 6.36}, "with both in charge −1": {"HSE06": 5.84, "HISS": 6.13, "r²SCAN": 5.93}, "at the valence edge": {"HSE06": 7.52, "HISS": 9.28, "r²SCAN": 4.89}, "at mid-gap": {"HSE06": 4.11, "HISS": 3.88, "r²SCAN": 4.74}, "at the conduction edge": {"HSE06": 5.32, "HISS": 5.48, "r²SCAN": 5.9}}}, "reaction_energy_at_mid-gap_eV": {"exchanging atoms with N₂ molecules and H₂ molecules": {"r²SCAN": -1.29}}, "effect on the gap of orthorhombic Hf₀.₅Zr₀.₅O₂": {"bare, it has a deep level in the gap; with the passivant, it has a deep level in the gap, but in charge +6 and +5 the passivant has left the vacancy, though the search didn't reach charge +8, which may be lower": ["HSE06", "HISS"], "bare, it has a deep level in the gap; with the passivant, it has a deep level in the gap, but in charge +5 the passivant has left the vacancy, though the search didn't reach charge +8, which may be lower": ["TASK", "r²SCAN"]}, "lowest_held_charges_as_the_Fermi_level_rises_through_that_gap": {"bare": {"HSE06": ["+2", "0", "−1", "−2"], "HISS": ["+2", "0", "−1", "−2"], "TASK": ["+2", "0", "−2"], "r²SCAN": ["+2", "0", "−1", "−2"]}, "passivated": {"HSE06": ["+6", "+5", "+4", "0", "−1"], "HISS": ["+6", "+5", "+4", "0", "−1"], "TASK": ["+5", "+4", "0", "−1"], "r²SCAN": ["+5", "+4", "0"]}}, "charge_transition_levels_eV": {"bare": {"+2/+1, which are never the lowest together in HSE06": {"HSE06": 4.63, "HISS": 5.29, "TASK": 4.02, "r²SCAN": 3.76}, "+2/0": {"HSE06": 3.85, "HISS": 4.53, "TASK": 3.45, "r²SCAN": 3.03}, "+1/0, which are never the lowest together in HSE06": {"HSE06": 3.07, "HISS": 3.77, "TASK": 2.88, "r²SCAN": 2.31}, "0/−1": {"HSE06": 5.02, "HISS": 5.72, "TASK": 4.62, "r²SCAN": 4.18}, "−1/−2": {"HSE06": 5.05, "HISS": 5.79, "TASK": 4.49, "r²SCAN": 4.27}}, "passivated": {"+6/+5": {"HSE06": 0.35, "HISS": 0.6, "TASK": -0.25, "r²SCAN": -0.28}, "+5/+4": {"HSE06": 1.41, "HISS": 1.7, "TASK": 1.09, "r²SCAN": 0.48}, "+4/+3, which are never the lowest together in HSE06": {"HSE06": 1.91, "HISS": 2.45, "TASK": 1.62, "r²SCAN": 1.17}, "+4/0": {"HSE06": 1.81, "HISS": 2.39, "TASK": 1.15, "r²SCAN": 1.03}, "+3/+2, which are never the lowest together in HSE06": {"HSE06": 1.8, "HISS": 2.43, "TASK": 1.31, "r²SCAN": 1.07}, "+2/+1, which are never the lowest together in HSE06": {"HSE06": 2.41, "HISS": 3.09, "TASK": 1.42, "r²SCAN": 1.42}, "+1/0, which are never the lowest together in HSE06": {"HSE06": 1.11, "HISS": 1.59, "TASK": 0.26, "r²SCAN": 0.46}, "0/−1": {"HSE06": 5.42, "HISS": 6.09, "TASK": 5.02, "r²SCAN": 4.61}}}, "agreement_of_the_functionals": {"spread_of_the_binding_energy_at_mid-gap": "0.86 eV, or 21% of HSE06's binding energy", "all_give_the_reaction_with_the_elements_one_sign": true}, "bare_at_mid-gap_in_HSE06": [{"charge": "+2", "net_spin_moment_mu_B": 0, "atoms": [{"atom": "Si169", "bonds_angstrom": {"O254": 1.581, "O135": 1.611, "O214": 1.618, "O242": 1.688}, "bond_angles_degrees": [100.2, 105.0, 105.3, 108.2, 110.0, 125.3], "iao_charge": 1.76, "iao_charge_in_the_clean_stack": 1.77}, {"atom": "Hf46", "bonds_angstrom": {"O243": 1.926, "O121": 2.001, "O117": 2.021, "O225": 2.069, "O98": 2.193, "O103": 2.522}, "iao_charge": 1.54, "iao_charge_in_the_clean_stack": 1.56}, {"atom": "Zr44", "bonds_angstrom": {"O97": 1.989, "O250": 2.002, "O126": 2.069, "O103": 2.105, "O119": 2.219, "O242": 2.468}, "iao_charge": 1.65, "iao_charge_in_the_clean_stack": 1.64}, {"atom": "Hf50", "bonds_angstrom": {"O127": 1.94, "O119": 2.008, "O196": 2.022, "O105": 2.104, "O214": 2.137, "O92": 2.481, "O242": 2.817}, "iao_charge": 1.57, "iao_charge_in_the_clean_stack": 1.57}, {"atom": "O135", "bonds_angstrom": {"Si169": 1.611, "Si159": 1.657}, "bond_angles_degrees": [122.4], "iao_charge": -0.9, "iao_charge_in_the_clean_stack": -0.88}], "distances_across_the_defect_angstrom": {"Si169–Zr44": 3.71, "Hf46–Zr44": 4.03, "Si169–Hf46": 4.55}, "new_bonds_angstrom": {"Hf50–O92": 2.48, "O135–Si169": 1.61}, "broken_bonds_angstrom": {"Hf50–O135": 3.24}, "largest_move_of_a_host_atom_angstrom": {"within 5 Å": 1.09, "beyond": 0.4}, "localised_orbitals": [{"eV": 5.32, "spin": "both", "filling": 0.0, "share_on_the_near_atoms": 0.61, "largest_shares": {"Zr44": 0.4}}], "included_correction_for_periodic_images_eV": 0.11}], "passivated_in_HSE06": [{"charge": "+6", "net_spin_moment_mu_B": 0, "atoms": [{"atom": "N262", "bonds_angstrom": {"O225": 1.083}, "iao_charge": 0.44}, {"atom": "H263", "bonds_angstrom": {"O229": 0.966}, "iao_charge": 0.44}, {"atom": "Zr42", "bonds_angstrom": {"O106": 1.987, "O130": 2.077, "O118": 2.098, "O98": 2.148, "O197": 2.248, "O132": 2.259}, "iao_charge": 1.68, "iao_charge_in_the_clean_stack": 1.64}, {"atom": "O243", "bonds_angstrom": {"Si177": 1.636, "Hf46": 1.973}, "bond_angles_degrees": [147.6], "iao_charge": -0.83, "iao_charge_in_the_clean_stack": -0.7}, {"atom": "Zr45", "bonds_angstrom": {"O137": 1.936, "O127": 1.99, "O100": 2.054, "O117": 2.089, "O134": 2.148, "O101": 2.25}, "iao_charge": 1.6, "iao_charge_in_the_clean_stack": 1.57}, {"atom": "O225", "bonds_angstrom": {"N262": 1.083}, "iao_charge": 0.14, "iao_charge_in_the_clean_stack": -0.86}, {"atom": "Hf46", "bonds_angstrom": {"O121": 1.957, "O243": 1.973, "O117": 2.028, "O103": 2.083, "O98": 2.1, "O83": 2.677}, "iao_charge": 1.55, "iao_charge_in_the_clean_stack": 1.56}, {"atom": "Hf50", "bonds_angstrom": {"O127": 1.942, "O119": 2.004, "O196": 2.017, "O105": 2.113, "O214": 2.137, "O92": 2.388, "O242": 2.781}, "iao_charge": 1.55, "iao_charge_in_the_clean_stack": 1.57}], "new_bonds_angstrom": {"Hf46–O83": 2.68, "Hf48–O250": 2.54, "Hf50–O92": 2.39, "O135–Si169": 1.59, "Si177–O243": 1.64, "O225–N262": 1.08, "O229–H263": 0.97}, "broken_bonds_angstrom": {"Zr42–O243": 3.67, "Zr45–O225": 4.82, "Hf46–O225": 4.51, "Hf50–O135": 3.39, "Si177–O225": 4.03}, "largest_move_of_a_host_atom_angstrom": {"within 5 Å": 3.2, "beyond": 0.54}, "localised_orbitals": [{"eV": 1.76, "spin": "both", "filling": 0.0, "share_on_the_near_atoms": 0.98, "largest_shares": {"N262": 0.52, "O225": 0.33}}, {"eV": 1.95, "spin": "both", "filling": 0.0, "share_on_the_near_atoms": 0.95, "largest_shares": {"N262": 0.52, "O225": 0.28, "O235": 0.11}}], "included_correction_for_periodic_images_eV": 1.71}, {"charge": "+5", "net_spin_moment_mu_B": 1, "atoms": [{"atom": "N262", "bonds_angstrom": {"O225": 1.127, "Zr44": 2.435}, "bond_angles_degrees": [116.7], "iao_charge": 0.08}, {"atom": "H263", "bonds_angstrom": {"O229": 0.965}, "iao_charge": 0.43}, {"atom": "O225", "bonds_angstrom": {"N262": 1.127}, "iao_charge": 0.05, "iao_charge_in_the_clean_stack": -0.86}, {"atom": "Zr42", "bonds_angstrom": {"O106": 1.995, "O130": 2.081, "O118": 2.083, "O98": 2.174, "O132": 2.24, "O197": 2.261}, "iao_charge": 1.68, "iao_charge_in_the_clean_stack": 1.64}, {"atom": "O243", "bonds_angstrom": {"Si177": 1.635, "Hf46": 1.955}, "bond_angles_degrees": [143.1], "iao_charge": -0.82, "iao_charge_in_the_clean_stack": -0.7}, {"atom": "Zr45", "bonds_angstrom": {"O137": 1.926, "O127": 2.003, "O100": 2.065, "O117": 2.084, "O134": 2.141, "O101": 2.248}, "iao_charge": 1.6, "iao_charge_in_the_clean_stack": 1.57}, {"atom": "Hf46", "bonds_angstrom": {"O243": 1.955, "O121": 1.959, "O117": 2.016, "O98": 2.106, "O103": 2.119}, "iao_charge": 1.56, "iao_charge_in_the_clean_stack": 1.56}, {"atom": "Hf50", "bonds_angstrom": {"O127": 1.943, "O119": 1.999, "O196": 2.029, "O105": 2.112, "O214": 2.133, "O92": 2.514, "O242": 2.614}, "iao_charge": 1.56, "iao_charge_in_the_clean_stack": 1.57}], "new_bonds_angstrom": {"Zr44–N262": 2.43, "Hf48–O250": 2.49, "Hf50–O92": 2.51, "O135–Si169": 1.6, "Si177–O243": 1.63, "O225–N262": 1.13, "O229–H263": 0.97}, "broken_bonds_angstrom": {"Zr42–O243": 3.51, "Zr45–O225": 4.6, "Hf46–O225": 4.12, "Hf50–O135": 3.23, "Si177–O225": 3.8}, "largest_move_of_a_host_atom_angstrom": {"within 5 Å": 2.93, "beyond": 0.37}, "hirshfeld_spins": {"N262": 0.48, "O225": 0.39}, "hyperfine_couplings_MHz": [{"atom": "O225", "isotope": "O-17", "isotropic": -31.9, "principal_values": [-188.3, 45.5, 47.1]}, {"atom": "N262", "isotope": "N-14", "isotropic": 15.1, "principal_values": [-16.2, -16.0, 77.4]}, {"atom": "Zr44", "isotope": "Zr-91", "isotropic": -37.8, "principal_values": [-57.7, -28.2, -27.7]}, {"atom": "O243", "isotope": "O-17", "isotropic": -5.9, "principal_values": [-10.7, -3.5, -3.5]}], "localised_orbitals": [{"eV": -0.4, "spin": "up", "filling": 1.0, "share_on_the_near_atoms": 0.89, "largest_shares": {"N262": 0.45, "O225": 0.33}}, {"eV": 2.59, "spin": "up", "filling": 0.0, "share_on_the_near_atoms": 0.96, "largest_shares": {"N262": 0.5, "O225": 0.33}}, {"eV": 2.95, "spin": "down", "filling": 0.0, "share_on_the_near_atoms": 0.95, "largest_shares": {"N262": 0.48, "O225": 0.31}}, {"eV": 3.31, "spin": "down", "filling": 0.0, "share_on_the_near_atoms": 0.93, "largest_shares": {"N262": 0.45, "O225": 0.33, "Zr44": 0.08}}], "included_correction_for_periodic_images_eV": 1.05}, {"charge": "+4", "net_spin_moment_mu_B": 2, "atoms": [{"atom": "N262", "bonds_angstrom": {"O225": 1.217, "Hf46": 2.15}, "bond_angles_degrees": [147.1], "iao_charge": -0.11}, {"atom": "H263", "bonds_angstrom": {"O229": 0.966}, "iao_charge": 0.42}, {"atom": "O225", "bonds_angstrom": {"N262": 1.217, "Zr44": 2.249}, "bond_angles_degrees": [106.8], "iao_charge": -0.25, "iao_charge_in_the_clean_stack": -0.86}, {"atom": "Zr45", "bonds_angstrom": {"O137": 1.921, "O127": 2.032, "O100": 2.051, "O117": 2.063, "O134": 2.146, "O101": 2.239}, "iao_charge": 1.6, "iao_charge_in_the_clean_stack": 1.57}, {"atom": "Hf46", "bonds_angstrom": {"O121": 1.97, "O117": 2.017, "O243": 2.039, "N262": 2.15, "O98": 2.177, "O103": 2.185}, "iao_charge": 1.5, "iao_charge_in_the_clean_stack": 1.56}, {"atom": "Hf50", "bonds_angstrom": {"O127": 1.936, "O119": 1.997, "O196": 2.048, "O105": 2.099, "O214": 2.171, "O242": 2.386, "O92": 2.808}, "iao_charge": 1.55, "iao_charge_in_the_clean_stack": 1.57}, {"atom": "O135", "bonds_angstrom": {"Si169": 1.62, "Si159": 1.649}, "bond_angles_degrees": [123.5], "iao_charge": -0.9, "iao_charge_in_the_clean_stack": -0.88}, {"atom": "Si177", "bonds_angstrom": {"O232": 1.59, "O244": 1.643, "O243": 1.65, "O134": 1.653}, "bond_angles_degrees": [97.0, 100.1, 110.0, 111.1, 118.8, 119.5], "iao_charge": 1.78, "iao_charge_in_the_clean_stack": 1.78}], "new_bonds_angstrom": {"Zr31–O130": 2.44, "Zr42–O199": 2.53, "Zr44–O225": 2.25, "Hf46–N262": 2.15, "Hf48–O250": 2.38, "Hf49–O106": 2.53, "Hf50–O92": 2.81, "O135–Si169": 1.62, "Si177–O243": 1.65, "O225–N262": 1.22, "O229–H263": 0.97}, "broken_bonds_angstrom": {"Zr45–O225": 4.45, "Hf46–O225": 3.24, "Hf50–O135": 2.9, "Si177–O225": 4.06}, "largest_move_of_a_host_atom_angstrom": {"within 5 Å": 2.74, "beyond": 0.63}, "hirshfeld_spins": {"N262": 1.07, "O225": 0.59}, "hyperfine_couplings_MHz": [{"atom": "O225", "isotope": "O-17", "isotropic": -34.7, "principal_values": [-69.5, -55.1, 20.4]}, {"atom": "N262", "isotope": "N-14", "isotropic": 27.8, "principal_values": [-5.6, 41.4, 47.7]}, {"atom": "Hf46", "isotope": "Hf-177", "isotropic": 10.8, "principal_values": [6.9, 11.6, 13.8]}, {"atom": "Zr44", "isotope": "Zr-91", "isotropic": -9.1, "principal_values": [-12.9, -7.4, -6.9]}], "localised_orbitals": [{"eV": 0.07, "spin": "up", "filling": 1.0, "share_on_the_near_atoms": 0.93, "largest_shares": {"N262": 0.5, "O225": 0.32}}, {"eV": 0.28, "spin": "up", "filling": 1.0, "share_on_the_near_atoms": 0.93, "largest_shares": {"N262": 0.49, "O225": 0.34}}, {"eV": 3.78, "spin": "down", "filling": 0.0, "share_on_the_near_atoms": 0.84, "largest_shares": {"N262": 0.4, "O225": 0.21, "Hf46": 0.14}}, {"eV": 3.94, "spin": "down", "filling": 0.0, "share_on_the_near_atoms": 0.88, "largest_shares": {"N262": 0.41, "O225": 0.21, "Zr44": 0.08, "Hf46": 0.08}}], "included_correction_for_periodic_images_eV": 0.77}, {"charge": "+3", "net_spin_moment_mu_B": 1, "atoms": [{"atom": "N262", "bonds_angstrom": {"H263": 1.022, "O225": 1.294, "Zr44": 2.237}, "bond_angles_degrees": [108.7, 121.5, 129.7], "iao_charge": -0.24}, {"atom": "H263", "bonds_angstrom": {"N262": 1.022}, "iao_charge": 0.32}, {"atom": "O225", "bonds_angstrom": {"N262": 1.294, "Hf46": 2.049}, "bond_angles_degrees": [128.3], "iao_charge": -0.38, "iao_charge_in_the_clean_stack": -0.86}, {"atom": "Zr45", "bonds_angstrom": {"O137": 1.891, "O127": 2.048, "O117": 2.09, "O100": 2.09, "O134": 2.13, "O101": 2.241}, "iao_charge": 1.58, "iao_charge_in_the_clean_stack": 1.57}, {"atom": "Si177", "bonds_angstrom": {"O232": 1.59, "O134": 1.651, "O244": 1.653, "O243": 1.661}, "bond_angles_degrees": [94.5, 99.5, 108.8, 111.5, 120.5, 121.9], "iao_charge": 1.78, "iao_charge_in_the_clean_stack": 1.78}], "new_bonds_angstrom": {"Zr44–N262": 2.24, "Hf48–O250": 2.59, "O135–Si169": 1.63, "Si177–O243": 1.66, "O225–N262": 1.29, "N262–H263": 1.02}, "broken_bonds_angstrom": {"Zr45–O225": 4.1, "Si177–O225": 3.01}, "largest_move_of_a_host_atom_angstrom": {"within 5 Å": 1.91, "beyond": 0.42}, "hirshfeld_spins": {"N262": 0.56, "O225": 0.28}, "hyperfine_couplings_MHz": [{"atom": "O225", "isotope": "O-17", "isotropic": -26.0, "principal_values": [-124.4, 22.0, 24.5]}, {"atom": "N262", "isotope": "N-14", "isotropic": 30.4, "principal_values": [-5.9, -4.6, 101.8]}, {"atom": "H263", "isotope": "H-1", "isotropic": -50.9, "principal_values": [-91.0, -58.3, -3.4]}, {"atom": "O242", "isotope": "O-17", "isotropic": -14.8, "principal_values": [-21.5, -11.5, -11.4]}], "localised_orbitals": [{"eV": -0.5, "spin": "down", "filling": 1.0, "share_on_the_near_atoms": 0.7, "largest_shares": {"O225": 0.32, "N262": 0.18, "H263": 0.06}}, {"eV": 0.37, "spin": "up", "filling": 1.0, "share_on_the_near_atoms": 0.95, "largest_shares": {"N262": 0.44, "O225": 0.33}}, {"eV": 3.8, "spin": "down", "filling": 0.0, "share_on_the_near_atoms": 0.92, "largest_shares": {"N262": 0.41, "O225": 0.21, "Zr44": 0.1}}], "included_correction_for_periodic_images_eV": 0.4}, {"charge": "+2", "net_spin_moment_mu_B": 0, "atoms": [{"atom": "N262", "bonds_angstrom": {"H263": 1.018, "O225": 1.442, "Zr44": 2.172, "Hf46": 2.227}, "bond_angles_degrees": [67.0, 75.6, 102.3, 109.1, 125.5, 130.4], "iao_charge": -0.48}, {"atom": "H263", "bonds_angstrom": {"N262": 1.018}, "iao_charge": 0.31}, {"atom": "Zr42", "bonds_angstrom": {"O106": 2.013, "O118": 2.091, "O130": 2.108, "O98": 2.179, "O132": 2.189, "O197": 2.269}, "iao_charge": 1.69, "iao_charge_in_the_clean_stack": 1.64}, {"atom": "O243", "bonds_angstrom": {"Si177": 1.634, "Hf46": 2.0}, "bond_angles_degrees": [131.2], "iao_charge": -0.85, "iao_charge_in_the_clean_stack": -0.7}, {"atom": "Zr45", "bonds_angstrom": {"O137": 1.898, "O127": 2.057, "O100": 2.071, "O117": 2.082, "O134": 2.135, "O101": 2.236}, "iao_charge": 1.57, "iao_charge_in_the_clean_stack": 1.57}, {"atom": "O225", "bonds_angstrom": {"N262": 1.442, "Si169": 1.963, "Hf46": 2.128, "Zr44": 2.289}, "bond_angles_degrees": [66.8, 74.4, 101.7, 105.1, 131.5, 148.7], "iao_charge": -0.49, "iao_charge_in_the_clean_stack": -0.86}, {"atom": "Si177", "bonds_angstrom": {"O232": 1.593, "O244": 1.633, "O243": 1.634, "O134": 1.647}, "bond_angles_degrees": [97.4, 101.8, 109.0, 111.6, 117.0, 120.0], "iao_charge": 1.78, "iao_charge_in_the_clean_stack": 1.78}], "new_bonds_angstrom": {"Zr44–O225": 2.29, "Zr44–N262": 2.17, "Hf46–N262": 2.23, "O135–Si169": 1.74, "Si169–O225": 1.96, "Si177–O243": 1.63, "O225–N262": 1.44, "N262–H263": 1.02}, "broken_bonds_angstrom": {"Zr42–O243": 3.07, "Zr45–O225": 4.92, "Si177–O225": 4.21}, "largest_move_of_a_host_atom_angstrom": {"within 5 Å": 3.03, "beyond": 0.31}, "localised_orbitals": [{"eV": -0.03, "spin": "both", "filling": 1.0, "share_on_the_near_atoms": 0.88, "largest_shares": {"N262": 0.41, "O225": 0.18}}], "included_correction_for_periodic_images_eV": 0.2}, {"charge": "+1", "net_spin_moment_mu_B": 1, "atoms": [{"atom": "N262", "bonds_angstrom": {"H263": 1.02, "Si169": 1.685, "Hf46": 2.176, "Zr44": 2.294}, "bond_angles_degrees": [97.9, 104.2, 104.6, 110.2, 111.2, 126.9], "iao_charge": -1.02}, {"atom": "H263", "bonds_angstrom": {"N262": 1.02}, "iao_charge": 0.33}, {"atom": "O137", "bonds_angstrom": {"Hf49": 2.051, "Zr45": 2.077}, "bond_angles_degrees": [123.7], "iao_charge": -0.57, "iao_charge_in_the_clean_stack": -0.73}, {"atom": "O229", "bonds_angstrom": {"Si176": 1.64, "Hf49": 2.12}, "bond_angles_degrees": [140.7], "iao_charge": -0.7, "iao_charge_in_the_clean_stack": -0.85}], "new_bonds_angstrom": {"Zr44–N262": 2.29, "Hf46–N262": 2.18, "Hf49–O106": 2.43, "Si169–N262": 1.68, "N262–H263": 1.02}, "largest_move_of_a_host_atom_angstrom": {"within 5 Å": 0.33, "beyond": 0.17}, "hirshfeld_spins": {"O137": 0.53, "O229": 0.4}, "hyperfine_couplings_MHz": [{"atom": "O137", "isotope": "O-17", "isotropic": -68.9, "principal_values": [-250.6, 21.5, 22.2]}, {"atom": "O229", "isotope": "O-17", "isotropic": -45.9, "principal_values": [-188.8, 25.0, 26.1]}, {"atom": "Si176", "isotope": "Si-29", "isotropic": 15.3, "principal_values": [13.8, 15.7, 16.4]}, {"atom": "Zr45", "isotope": "Zr-91", "isotropic": 9.1, "principal_values": [6.5, 10.1, 10.6]}], "localised_orbitals": [{"eV": 2.6, "spin": "down", "filling": 0.0, "share_on_the_near_atoms": 0.38, "largest_shares": {"O137": 0.46, "O229": 0.36}}], "included_correction_for_periodic_images_eV": 0.05}, {"charge": "0", "net_spin_moment_mu_B": 0, "atoms": [{"atom": "N262", "bonds_angstrom": {"H263": 1.021, "Si169": 1.683, "Hf46": 2.195, "Zr44": 2.284}, "bond_angles_degrees": [98.2, 103.1, 103.5, 110.2, 112.0, 127.7], "iao_charge": -1.03}, {"atom": "H263", "bonds_angstrom": {"N262": 1.021}, "iao_charge": 0.33}], "new_bonds_angstrom": {"Zr44–N262": 2.28, "Hf46–N262": 2.2, "Si169–N262": 1.68, "N262–H263": 1.02}, "largest_move_of_a_host_atom_angstrom": {"within 5 Å": 0.21, "beyond": 0.06}, "included_correction_for_periodic_images_eV": 0.0, "near_atoms_angstrom": {"N262": [-0.13, 0.35, -0.35], "H263": [0.13, -0.35, 0.35], "Si169": [-0.11, 1.88, 0.35], "O225": [-0.84, -2.08, -0.19], "Hf46": [-1.76, -0.61, -1.46], "Zr44": [1.76, 0.55, -1.61], "O254": [-0.6, 1.81, 1.84], "O242": [1.49, 2.34, 0.15], "O235": [-0.07, -0.66, 2.86], "O103": [0.21, 0.21, -3.0], "O250": [3.04, 0.04, -0.15], "O126": [1.83, -1.5, -2.01], "O214": [-0.84, 2.94, -0.62], "Si162": [-0.65, 0.83, 3.12], "O229": [2.19, -2.46, 1.02], "O121": [-2.56, 1.19, -1.99], "O117": [-1.06, -1.99, -2.76], "Si177": [-1.47, -3.13, 0.89], "O119": [1.19, 2.53, -2.5]}}, {"charge": "−1", "net_spin_moment_mu_B": 1, "atoms": [{"atom": "N262", "bonds_angstrom": {"H263": 1.017, "Si169": 1.67, "Hf46": 2.15, "Zr44": 2.336}, "bond_angles_degrees": [94.1, 104.0, 104.3, 109.0, 112.6, 129.8], "iao_charge": -1.01}, {"atom": "H263", "bonds_angstrom": {"N262": 1.017}, "iao_charge": 0.33}, {"atom": "Zr44", "bonds_angstrom": {"O250": 2.042, "O103": 2.176, "O97": 2.211, "O126": 2.229, "N262": 2.336, "O119": 2.338, "O242": 2.455}, "iao_charge": 1.27, "iao_charge_in_the_clean_stack": 1.64}], "new_bonds_angstrom": {"Zr44–N262": 2.34, "Hf46–N262": 2.15, "Si169–N262": 1.67, "N262–H263": 1.02}, "largest_move_of_a_host_atom_angstrom": {"within 5 Å": 0.3, "beyond": 0.07}, "hirshfeld_spins": {"Zr44": 0.67}, "hyperfine_couplings_MHz": [{"atom": "Zr44", "isotope": "Zr-91", "isotropic": 110.0, "principal_values": [79.7, 97.7, 152.6]}, {"atom": "H263", "isotope": "H-1", "isotropic": 9.1, "principal_values": [6.1, 7.0, 14.3]}, {"atom": "Hf48", "isotope": "Hf-177", "isotropic": 6.3, "principal_values": [5.7, 5.9, 7.2]}, {"atom": "O119", "isotope": "O-17", "isotropic": -0.6, "principal_values": [-7.0, 2.0, 3.0]}], "localised_orbitals": [{"eV": 4.96, "spin": "up", "filling": 1.0, "share_on_the_near_atoms": 0.8, "largest_shares": {"Zr44": 0.59}}], "included_correction_for_periodic_images_eV": 0.02}], "hydrogen's_vibrations_in_r²SCAN": {"charge": "0", "stretches_with_only_that_bond's_atoms_moving_per_cm": [{"bond": "N262–H263", "length_angstrom": 1.022, "with_H": {"harmonic": 3407, "anharmonic_fundamental": 3255}, "with_D": {"harmonic": 2490, "anharmonic_fundamental": 2408}}]}, "higher_forms_with_the_passivant": {"charge +5": {"HSE06": [{"eV_higher": 0.24, "net_spin_moment_mu_B": 1, "new_bonds_angstrom": {"Zr31–O130": 2.41, "Zr42–O199": 2.48, "Zr44–O225": 2.48, "Hf46–N262": 2.55, "Hf48–O250": 2.41, "Hf49–O106": 2.48, "Hf50–O92": 2.78, "O135–Si169": 1.61, "Si177–O243": 1.64, "O225–N262": 1.14, "O229–H263": 0.97}, "broken_bonds_angstrom": {"Zr45–O225": 4.42, "Hf46–O225": 3.44, "Hf50–O135": 2.96, "Si177–O225": 3.96}}], "r²SCAN": [{"eV_higher": 0.08, "net_spin_moment_mu_B": 1, "new_bonds_angstrom": {"Zr31–O130": 2.39, "Zr42–O199": 2.44, "Zr44–O225": 2.45, "Hf46–N262": 2.52, "Hf48–O250": 2.4, "Hf49–O106": 2.44, "O135–Si169": 1.61, "Si177–O243": 1.65, "O225–N262": 1.15, "O229–H263": 0.97}, "broken_bonds_angstrom": {"Zr45–O225": 4.4, "Hf46–O225": 3.42, "Hf50–O135": 2.94, "Si177–O225": 3.97}}]}, "charge +4": {"r²SCAN": [{"eV_higher": 0.52, "net_spin_moment_mu_B": 0, "new_bonds_angstrom": {"Zr31–O130": 2.44, "Zr42–O199": 2.52, "Zr44–O225": 2.26, "Zr44–N262": 2.21, "Hf46–N262": 2.26, "Hf48–O250": 2.34, "Hf49–O106": 2.53, "O135–Si169": 1.62, "Si177–O243": 1.63, "O225–N262": 1.23, "O229–H263": 0.97}, "broken_bonds_angstrom": {"Zr42–O243": 3.03, "Zr45–O225": 3.99, "Hf46–O225": 3.06, "Hf50–O135": 2.99, "Si177–O225": 3.65}}, {"eV_higher": 0.66, "net_spin_moment_mu_B": 0, "new_bonds_angstrom": {"Zr31–O130": 2.38, "Zr42–O199": 2.44, "Zr44–O225": 2.24, "Hf48–O250": 2.26, "Hf49–O106": 2.35, "Hf50–O92": 2.81, "O135–Si169": 1.63, "Si177–O243": 1.64, "O225–N262": 1.41, "O229–N262": 1.45, "N262–H263": 1.03}, "broken_bonds_angstrom": {"Zr45–O225": 3.8, "Hf50–O135": 3.0, "Si177–O225": 3.51}}, {"eV_higher": 0.72, "net_spin_moment_mu_B": 0, "new_bonds_angstrom": {"Zr31–O130": 2.41, "Zr42–O199": 2.48, "Zr44–N262": 2.38, "Hf48–O250": 2.43, "Hf49–O106": 2.54, "O135–Si169": 1.63, "Si177–O243": 1.65, "O225–N262": 1.23, "N262–H263": 1.04}, "broken_bonds_angstrom": {"Zr45–O225": 4.0, "Si177–O225": 3.02}}, {"eV_higher": 1.01, "net_spin_moment_mu_B": 0, "new_bonds_angstrom": {"Zr31–O130": 2.41, "Zr42–O199": 2.47, "Zr44–N262": 2.23, "Hf48–O250": 2.37, "Hf49–O106": 2.5, "O135–Si169": 1.63, "Si177–O243": 1.65, "O225–N262": 1.23, "O229–H263": 1.02}, "broken_bonds_angstrom": {"Zr45–O225": 3.88, "Si177–O225": 2.99}}]}, "charge +3": {"r²SCAN": [{"eV_higher": 0.13, "net_spin_moment_mu_B": 1, "new_bonds_angstrom": {"Zr31–O130": 2.47, "Zr42–O199": 2.61, "Zr44–O225": 2.11, "Hf46–N262": 2.16, "Hf48–O250": 2.4, "O135–Si169": 1.63, "Si177–O243": 1.66, "O225–N262": 1.29, "N262–H263": 1.02}, "broken_bonds_angstrom": {"Zr45–O225": 4.59, "Hf46–O225": 3.1, "Si177–O225": 4.13}}, {"eV_higher": 0.27, "net_spin_moment_mu_B": 1, "new_bonds_angstrom": {"Zr31–O130": 2.41, "Zr42–O199": 2.59, "Zr44–O225": 2.16, "Zr44–N262": 2.19, "Hf46–N262": 2.04, "Hf48–O250": 2.28, "Hf49–O106": 2.48, "O135–Si169": 1.62, "Si177–O243": 1.64, "O225–N262": 1.28, "O229–H263": 0.97}, "broken_bonds_angstrom": {"Zr45–O225": 4.54, "Hf46–O225": 3.3, "Hf50–O135": 2.93, "Si177–O225": 4.11}}, {"eV_higher": 0.44, "net_spin_moment_mu_B": 1, "new_bonds_angstrom": {"Zr44–O225": 2.2, "Zr44–N262": 2.19, "Hf46–N262": 2.11, "Hf49–O106": 2.56, "Hf50–O92": 2.68, "O135–Si169": 1.63, "Si177–O243": 1.64, "O225–N262": 1.36, "O229–H263": 0.97}, "broken_bonds_angstrom": {"Zr42–O243": 2.95, "Zr45–O225": 3.47, "Hf50–O135": 3.13, "Si177–O225": 3.32}}, {"eV_higher": 0.74, "net_spin_moment_mu_B": 1, "new_bonds_angstrom": {"Zr44–N262": 2.52, "O135–Si169": 1.63, "O225–N262": 1.37, "N262–H263": 1.03}, "broken_bonds_angstrom": {"Zr45–O225": 3.3, "Hf50–O135": 2.87}}, {"eV_higher": 0.91, "net_spin_moment_mu_B": 1, "new_bonds_angstrom": {"Zr31–O130": 2.73, "Zr44–N262": 2.2, "Hf46–N262": 2.14, "Hf48–O250": 2.38, "O135–Si169": 1.63, "Si177–O243": 1.64, "O225–N262": 1.32, "O225–H263": 1.02}, "broken_bonds_angstrom": {"Zr42–O243": 2.93, "Zr45–O225": 4.54, "Hf46–O225": 3.36, "Si177–O225": 3.88}}]}, "charge +2": {"HSE06": [{"eV_higher": 0.39, "net_spin_moment_mu_B": 0, "new_bonds_angstrom": {"Zr44–N262": 2.27, "Hf48–O250": 2.58, "O135–Si169": 1.85, "Si169–N262": 1.86, "Si177–O243": 1.66, "O225–N262": 1.39, "N262–H263": 1.02}, "broken_bonds_angstrom": {"Zr45–O225": 4.17, "Si177–O225": 3.01}}, {"eV_higher": 0.42, "net_spin_moment_mu_B": 0, "new_bonds_angstrom": {"Zr44–O225": 2.11, "Zr44–N262": 2.2, "Hf46–N262": 2.13, "Hf50–O92": 2.75, "O135–Si169": 1.61, "Si177–O243": 1.64, "O225–N262": 1.42, "N262–H263": 1.01}, "broken_bonds_angstrom": {"Zr42–O243": 3.0, "Zr45–O225": 3.19, "Hf50–O135": 3.05, "Si177–O225": 3.22}}], "r²SCAN": [{"eV_higher": 0.4, "net_spin_moment_mu_B": 0, "new_bonds_angstrom": {"Zr44–N262": 2.28, "Zr45–O244": 2.79, "Hf48–O250": 2.57, "O135–Si169": 1.85, "Si169–N262": 1.86, "Si177–O243": 1.66, "O225–N262": 1.41, "N262–H263": 1.03}, "broken_bonds_angstrom": {"Zr45–O225": 4.17, "Si177–O225": 2.98}}, {"eV_higher": 0.44, "net_spin_moment_mu_B": 0, "new_bonds_angstrom": {"Zr44–O225": 2.12, "Zr44–N262": 2.22, "Hf46–N262": 2.14, "O135–Si169": 1.62, "Si177–O243": 1.64, "O225–N262": 1.45, "N262–H263": 1.01}, "broken_bonds_angstrom": {"Zr42–O243": 2.93, "Zr45–O225": 3.15, "Hf50–O135": 2.98, "Si177–O225": 3.21}}, {"eV_higher": 0.61, "net_spin_moment_mu_B": 0, "new_bonds_angstrom": {"Zr44–N262": 2.48, "Hf46–N262": 2.21, "Hf50–O92": 2.8, "O135–Si169": 1.63, "O225–N262": 1.5, "N262–H263": 1.01}, "broken_bonds_angstrom": {"Hf50–O135": 2.9}}, {"eV_higher": 0.93, "net_spin_moment_mu_B": 0, "new_bonds_angstrom": {"Zr44–N262": 2.32, "Hf46–N262": 2.15, "Hf49–O106": 2.17, "O137–O229": 1.49, "Si169–N262": 1.69, "N262–H263": 1.02}}, {"eV_higher": 1.08, "net_spin_moment_mu_B": 0, "new_bonds_angstrom": {"Zr44–N262": 2.17, "Hf46–N262": 2.2, "O103–N262": 1.5, "Si169–N262": 1.75, "O225–H263": 0.97}, "broken_bonds_angstrom": {"Zr45–O225": 3.04}}]}, "charge +1": {"r²SCAN": [{"eV_higher": 0.31, "net_spin_moment_mu_B": 1, "new_bonds_angstrom": {"Zr44–N262": 2.22, "Hf46–N262": 2.17, "Hf50–O92": 2.79, "O135–Si169": 1.63, "N262–H263": 1.02}, "broken_bonds_angstrom": {"Hf50–O135": 3.0}}, {"eV_higher": 0.34, "net_spin_moment_mu_B": 1, "new_bonds_angstrom": {"Zr44–N262": 2.25, "Hf46–N262": 2.16, "Si169–N262": 1.69, "O225–H263": 0.97}, "broken_bonds_angstrom": {"Zr45–O225": 2.85}}]}, "charge 0": {"r²SCAN": [{"eV_higher": 0.68, "net_spin_moment_mu_B": 0, "new_bonds_angstrom": {"Zr44–N262": 2.08, "Hf46–N262": 2.05, "Hf49–O106": 2.46, "Si169–N262": 1.63, "O229–H263": 0.97}}, {"eV_higher": 0.78, "net_spin_moment_mu_B": 0, "new_bonds_angstrom": {"Zr44–N262": 2.12, "Hf46–N262": 2.08, "Si169–N262": 1.64, "O225–H263": 0.99}}]}}, "charges_tried_and_not_held_with_the_passivant": {"HSE06": {"−2": "an electron lay in the stack's own empty states, wholly or in part"}, "r²SCAN": {"−2": "an electron lay in the stack's own empty states, wholly or in part"}}, "run_times": ["r²SCAN relaxation in our DFT code, 51 runs (260 to 262 atoms): 146 to 2,642 s each on 16 vCPUs (AMD EPYC, AMD EPYC 9755, AMD EPYC 9R45, Intel Xeon, Intel Xeon 6975P-C, Intel Xeon Platinum 8259CL).", "search of the defect's forms with the learned potential PET-MAD, 4 runs (260 to 262 atoms): 289 to 703 s each on 16 vCPUs (AMD EPYC, Intel Xeon).", "r²SCAN single point with a search for lower states in our DFT code, 11 runs (260 to 262 atoms): 239 to 2,160 s each on 16 vCPUs (AMD EPYC, AMD EPYC 9755, Intel Xeon, Intel Xeon 6975P-C).", "r²SCAN rough single points on the proposed forms in our DFT code, 11 runs (260 to 262 atoms): 51 to 482 s each on 16 vCPUs (AMD EPYC, AMD EPYC 9755, AMD EPYC 9R45, Intel Xeon, Intel Xeon 6975P-C).", "relaxations with a learned potential, and not DFT, 22 runs (260 to 262 atoms): 9 to 24 s each on one shared H100.", "HSE06 relaxation in our DFT code, 4 runs (260 to 261 atoms): 552 to 1,819 s each on 16 vCPUs (AMD EPYC, Intel Xeon).", "HSE06 single point with a search for lower states in our DFT code (261 atoms): 51 s on one H200.", "HSE06 relaxation in our DFT code, 3 runs (260 atoms): 1,517 to 2,475 s each on 32 vCPUs (Intel Xeon).", "HSE06 single point with a search for lower states in our DFT code, 5 runs (260 atoms): 1,076 to 2,463 s each on 32 vCPUs (AMD EPYC, Intel Xeon).", "r²SCAN relaxation in our DFT code, 37 runs (261 to 262 atoms): 10 to 53 s each on one H100.", "r²SCAN single point with a search for lower states in our DFT code, 8 runs (262 atoms): 18 to 65 s each on one H100.", "HSE06 relaxation in our DFT code, 13 runs (262 atoms): 23 to 68 s each on one H100.", "HSE06 single point with a search for lower states in our DFT code, 9 runs (262 atoms): 50 to 142 s each on one H100.", "HISS single point with a search for lower states in our DFT code, 5 runs (260 atoms): 1,168 to 3,014 s each on 32 vCPUs (AMD EPYC, AMD EPYC 9755, Intel Xeon).", "HISS single point with a search for lower states in our DFT code, 9 runs (261 to 262 atoms): 69 to 211 s each on one H100.", "TASK single point with a search for lower states in our DFT code, 6 runs (260 to 261 atoms): 261 to 1,883 s each on 16 vCPUs (AMD EPYC, Intel Xeon).", "TASK single point with a search for lower states in our DFT code, 8 runs (262 atoms): 17 to 37 s each on one H100.", "r²SCAN displacements of hydrogen in our DFT code (262 atoms): 554 s on 16 vCPUs (AMD EPYC 9755)."]}